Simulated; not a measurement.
{"formula": "ScVAl", "space_group": "Imma", "property": "magnetic ground state among collinear orders", "method": {"name": "r²SCAN", "program": "dft", "known_error": "On metals of V to Ni other than oxides and halides in our tests, it told rightly whether a magnet has a net moment or is an antiferromagnet in 82 of 96, made strong magnets' net moments 14% too large on average, and gave moments to 13 of 22 that have no magnetic order. Its competing phases and elements may have used any of our builds. Put on one zero, their energies agreed within 0.13 meV per atom in nine of ten, but about one magnetic run in fifty ended in another state."}, "notes": ["The moments are spins alone, and a site's is that within a sphere whose radius is about 0.4 of its atom's shortest bond.", "Plain r²SCAN's moments in the antiferromagnetic metals that we tested were about right where the measured ones are large, but 1 to 2 μB too high where those are about 2 μB or less. Plain r²SCAN also gives moments, small or large, to many metals that have no magnetic order.", "r²SCAN's large moments on V made several metals' volumes over 5% too large in our tests."], "caution": "Some of these results are doubtful; see the notes after them.", "values": {"magnetic_order": "antiferromagnetic", "kind_of_order_is_decided_in_this_method": true, "net_moment_μB_per_formula_unit": 0.0, "site_moments_μB": {"V": [2.02, -2.02]}, "list_of_orders": [{"order": "the ground state's order (spins opposed in all of the V–V pairs at 2.60 Å and none at 4.72 Å)", "energy_meV_per_magnetic_atom": -237}, {"order": "spins opposed in all of the V–V pairs at 2.60 Å and all at 4.72 Å", "energy_meV_per_magnetic_atom": -81}, {"order": "spins opposed in half of the V–V pairs at 2.60 Å and half at 4.72 Å (1.6 μB on V)", "energy_meV_per_magnetic_atom": -17.8}, {"order": "spins opposed in none of the V–V pairs at 2.60 Å and all at 4.72 Å (1.6 μB on V)", "energy_meV_per_magnetic_atom": -16.3}, {"order": "parallel spins (1.6 μB on V)", "energy_meV_per_magnetic_atom": 0}]}, "structure": {"cell": {"a": 5.2, "b": 5.421, "c": 7.726}, "sites": [["Sc", "4e", 0, 0.25, 0.617], ["V", "4c", 0.25, 0.25, 0.25], ["Al", "4a", 0, 0, 0]], "relaxed_in": "r²SCAN", "starting_structure": "a calculated one from the Alexandria database"}, "ground_state": {"method": "r²SCAN", "program": "dft", "energy_above_hull_meV_per_atom": 20}, "notes_on_the_results": {"notes": ["By their coarse meshes of k-points, the list's energies can be several meV off.", "Spins are opposed in all of the V–V pairs at 2.60 Å. The spins form alternating (100) layers, 2.6 Å apart. Only some starts reach its moments, and DFT often gives such a metal moments that the real one lacks, so this one's may not be real.", "This is the lowest state found from 17 collinear starts. The list's distances and energies, per V, are from rougher runs with fewer k-points, on one structure close to the final one. With the two compared states relaxed and with the full k-points, this state lies 219 meV per V below parallel spins. The list leaves out further states, from −13.1 up.", "Parallel spins gain 6.2 meV per V over the state without moments, to which they first led, when they are relaxed from the opposed order's symmetrised structure and larger moments. The comparison of the orders is with that state."]}}